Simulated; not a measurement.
{"formula": "Hf2CoNi", "space_group": "P4/mmm", "property": "Bader charges", "method": {"name": "r²SCAN, with Bader's analysis of the density", "program": "our DFT code", "known_error": "In our tests on over 100 crystals, our DFT code's and VASP's mean charges of an element differed by 0.01 e in the median, and by about 0.3 e at most, in perchlorates, where our DFT code's match a calculation with all the electrons."}, "notes": ["A Bader charge is not an oxidation state: in a salt it's usually smaller, and in an alloy it also counts how the atoms share the space.", "Our own script averages the atoms' charges, and gives any maximum of the density on a bond between two like atoms of a non-metal or metalloid to those atoms.", "Electrons between the atoms, as in an electride, count as an atom's unless the density has a maximum there.", "The values leave out spin–orbit coupling.", "The remaining notes are on the crystal's structure and ground state.", "r²SCAN puts the magnetic metals Cr, Fe and Co too low in energy beside many of their compounds, so one that has been made can seem unstable, most of all where that element is among its competing phases.", "r²SCAN can give a metal moments that are too large, or that the real one lacks, and can choose the wrong order."], "structure": {"cell": {"a": 4.48, "c": 3.16}, "sites": [["Hf", "2e", 0, 0.5, 0.5], ["Co", "1a", 0, 0, 0], ["Ni", "1c", 0.5, 0.5, 0]], "relaxed_in": "r²SCAN", "starting_structure": "a calculated one from the Alexandria database"}, "values": {"mean_charges_e": {"Hf": 1.37, "Co": -1.29, "Ni": -1.45}, "mean_basin_volumes_Å3": {"Hf": 14.2, "Co": 17.4, "Ni": 17.6}}, "ground_state": {"method": "r²SCAN", "program": "our DFT code", "energy_above_hull_meV_per_atom": 76, "magnetic_order": "antiferromagnetic"}, "notes_on_the_results": {"notes": ["The remaining notes are on the crystal's structure and ground state.", "Another structure of this formula, one built by analogy with a form of Zr₂CoNi, in space group Amm2, lies 11 meV per atom below the crystal."]}, "run_times": {"this_property": ["Our DFT code, r²SCAN single point with Bader charges (8 atoms, 1,664 k-points, spin-polarised): 56 s on 16 vCPUs (Intel Xeon)."]}}